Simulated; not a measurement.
{"formula": "KNaMoO2F4", "space_group": "P4/nmm", "property": "Seebeck coefficient against doping and temperature", "of": {"carriers": "holes"}, "method": {"name": "Boltzmann equation at a constant relaxation time, on HSE06's bands with spin–orbit coupling, as our own script fitted them to its levels and r²SCAN's", "program": "The DFT code and BoltzTraP2 26.3.1", "known_error": "In our only tests with gaps over 1 eV in r²SCAN, on three oxides and TiCoSb, whose gaps reach 2.2 eV, it fell short of all 14 measured coefficients, typically by a third. Our checks add no k-points between the lines that a note describes, so a value can occasionally be off by several times what they show, above all where many bands cross near an edge, as in a supercell."}, "notes": ["Each mass is that of one parabolic band with as many holes and the same conductivity or Seebeck coefficient.", "The values without an axis are for grains of all orientations side by side.", "While one sign of carrier conducts, the coefficient depends on how the relaxation time changes with energy, and not on its length. The second set of values has scattering in proportion to the density of states, which in doped crystals missed measurements by more, nearly always falling short, and sometimes had the wrong sign.", "Doping only moves the Fermi level in the static crystal's bands, which is crude at 10²¹ per cm³. Phonon drag and polarons are left out, and whether the crystal can be so doped or so heated isn't calculated.", "The remaining notes are on the crystal's structure and ground state.", "The gap in r²SCAN is typically 20 to 30% too narrow, by our tests."], "caution": "Some of these results are doubtful; see the notes after them.", "structure": {"origin_choice": 2, "cell": {"a": 5.953, "c": 8.307}, "sites": [["K", "2a", 0.75, 0.25, 0], ["Na", "2c", 0.25, 0.25, 0.2755], ["Mo", "2c", 0.25, 0.25, 0.7593], ["O", "2c", 0.25, 0.25, 0.5489], ["O", "2c", 0.25, 0.25, 0.9789], ["F", "8j", 0.0206, 0.0206, 0.7673]], "relaxed_in": "r²SCAN", "starting_structure": "a calculated one from the Materials Project"}, "values": {"net_doping_per_cm3": [1e+18, 1e+19, 1e+20, 1e+21], "seebeck_coefficient_microvolt_per_K": {"300 K": [767, 568, 370, 176], "600 K": [822, 623, 425, 226], "900 K": [854, 656, 457, 258]}, "seebeck_coefficient_with_scattering_by_density_of_states_microvolt_per_K": {"300 K": [720, 522, 324, 133], "600 K": [794, 595, 397, 200], "900 K": [834, 636, 438, 240]}, "seebeck_coefficient_by_axis_microvolt_per_K": {"a": {"300 K": [776, 577, 380, 187], "600 K": [862, 663, 465, 270], "900 K": [906, 708, 509, 313]}, "c": {"300 K": [765, 566, 368, 174], "600 K": [811, 612, 414, 214], "900 K": [835, 637, 438, 238]}}, "conductivity_over_relaxation_time_1e18_per_ohm_m_s": {"300 K": [0.0036, 0.036, 0.35, 3.2], "600 K": [0.0021, 0.021, 0.2, 1.9], "900 K": [0.0014, 0.014, 0.14, 1.3]}, "conductivity_over_relaxation_time_by_axis_1e18_per_ohm_m_s": {"a": {"300 K": [0.00094, 0.0094, 0.093, 0.85], "600 K": [0.00065, 0.0065, 0.065, 0.62], "900 K": [0.00056, 0.0056, 0.056, 0.55]}, "c": {"300 K": [0.0088, 0.088, 0.87, 7.8], "600 K": [0.0049, 0.049, 0.48, 4.4], "900 K": [0.0031, 0.031, 0.31, 2.9]}}, "fermi_level_below_the_valence_band_top_eV": {"300 K": [-0.18, -0.12, -0.06, 0.01], "600 K": [-0.41, -0.29, -0.17, -0.05], "900 K": [-0.66, -0.48, -0.3, -0.12]}, "conductivity_mass_in_electron_masses": {"300 K": [7.9, 7.9, 8.0, 8.9], "600 K": [14, 14, 14, 15], "900 K": [20, 20, 20, 21]}, "seebeck_mass_in_electron_masses": {"300 K": [8.3, 8.3, 8.3, 7.8], "600 K": [6.3, 6.3, 6.3, 6.0], "900 K": [5.4, 5.4, 5.4, 5.2]}, "highest_power_factor_over_relaxation_time_1e10_W_per_m_K2_s": {"300 K": 9.9, "600 K": 9.7, "900 K": 8.9}, "doping_at_that_power_factor_per_cm3": {"300 K": 9e+20, "600 K": 1e+21, "900 K": 1e+21}, "seebeck_coefficient_at_that_power_factor_microvolt_per_K": {"300 K": 183, "600 K": 226, "900 K": 258}, "gap_of_these_bands_eV": 3.35}, "ground_state": {"method": "r²SCAN", "program": "dft", "energy_above_hull_meV_per_atom": 158, "magnetic_order": "none"}, "notes_on_the_results": {"notes": ["The holes are so heavy that they may hop rather than move in bands, which the calculation assumes.", "The bands are r²SCAN's, corrected by a fit to HSE06's own levels at 36 k-points. Near the edges the fit misses a point that is left out of it by about 2 meV, on average.", "The bands have a gap of 3.35 eV, against a gap of 1.97 eV in r²SCAN with spin–orbit coupling.", "Within 0.3 eV of their top, the valence bands have maxima at Γ (one valley), at X (one valley, 0.06 eV lower), at Γ (one valley, 0.14 eV lower), at Γ (one valley, 0.16 eV lower) and further off at other points. Valleys with a barrier of under 15 meV between them count as one. Where two bands cross, the interpolation can make the crossing look like a valley.", "The sums count the calculated bands' states within 1.2 eV of the band edges, with BoltzTraP2's limit on the Fermi function's argument (fd._FD_XMAX) set to 60. For the second set, our script finds the mean squared velocity at each energy in bins of 0.005 meV, on up to eight randomly shifted k-meshes.", "BoltzTraP2 interpolated the bands from 126 k-points that symmetry leaves distinct, and misses further points near the edges by about 1 meV. The crystal's lattice planes lie up to 8.3 Å apart, so each k-point near a band edge was put on a line of 12 across the zone, at right angles to those planes. As a check, the sums were repeated with lines of half as many, and with a Fourier series that is smoother from one line to the next, each time with other random shifts. That changes the given tables of Seebeck coefficients and conductivities by 1% or less, with a coefficient's size taken as at least 86 μV/K and at most 500.", "The highest power factor is sought among the dopings of 10¹⁷ to 10²¹ per cm³ that give the coefficient the carriers' own sign, and leave the Fermi level within 0.5 eV of the gap. At 600 and 900 K it is still rising at one of those limits."]}, "run_times": {"this_property": ["r²SCAN+SOC single point with band energies, 3 runs (18 atoms, 36 k-points): from 9 s (bands at 6 k-points) to 24 s (bands at 45 k-points) on 16 vCPUs, summing to 48 s.", "Gaussian-process model of a hybrid's correction to the bands, 3 runs: 1 s each on 4 vCPUs, summing to 3 s.", "HSE06+SOC single point with band energies, 3 runs (18 atoms, 18 k-points, light settings): from 79 s to 1.8 min (both of those: bands at 9 k-points) on 16 vCPUs, summing to 4.5 min.", "r²SCAN+SOC single point with band energies (18 atoms, 36 k-points, bands at 100 k-points): 32 s on 16 vCPUs (Intel Xeon).", "BoltzTraP2, band interpolation and Boltzmann transport, 3 runs (18 atoms, 10 bands): from 10 s (126 irreducible k-points) to 15 s (69 irreducible k-points) on 4 vCPUs (AMD EPYC), summing to 36 s.", "BoltzTraP2, band interpolation and search for valleys (18 atoms, 10 bands, 32 irreducible k-points): 3 s on 4 vCPUs (AMD EPYC).", "Together these used 96 vCPU-minutes."]}}